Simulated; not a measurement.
{"step": "Ru(cymene)(tmm)* → Ru(cyclo[C(C(CH3)2)CHCHC(CH3)CHCH])(tmm)* + H*", "covered_by": "tmm*, 3 in the cell, or 1.9 a nm²", "abbreviations": {"tmm": "trimethylenemethane, C4H6", "cymene": "p-cymene, C10H14"}, "face": "Ru(0001)", "about": "Part of a network of reactions for the thermal atomic layer deposition of Ru on itself. The slab was cut from the crystal at rev-vdW-DF2's lattice (a = 2.711, c = 4.276 Å), and is 6.4 Å thick, with its lowest 50% of atoms held. In rev-vdW-DF2's tests of this slab with Cl, CO and an adatom, a finer k-mesh than the energies' moved an energy of adsorption by up to 0.01 eV (0.5%), a wider cell (where the site was the same) by 0.01 eV (0.6%), and more held layers by 0.07 eV (3.3%), where the percentages are of those energies' mean size.", "method": "Plane-wave PAW DFT in our DFT code. rev-vdW-DF2 made the structures and vibrations, from starts that learned potentials proposed, and r²SCAN+rVV10, optB88-vdW and RPBE are single points on those structures. optB88-vdW is close kin to rev-vdW-DF2, so their agreement shows little. RPBE has no dispersion, so it binds large fragments too weakly, to the slab and to each other. A star marks what is adsorbed. Energies are electronic, with no zero-point energy unless they say so. PET-MAD ran with D3 dispersion. The slab is Ru100, with its lowest 50 atoms held, in a cell of 1.59 nm² by 25 Å, with a dipole correction. Its k-mesh is 2×2 shifted for structures and 3×3 shifted for energies, which are extrapolated from a Gaussian smearing of 0.2 eV. Each energy had a search for lower electronic states. rev-vdW-DF2's also tested for a magnet, and the other methods have spin only where it found one. In a bond or a structure the slab's atoms are marked (s) and the layer's (l), and z is from the slab's highest atom under the layer alone. Atoms count as bonded within 1.22 times the sum of their covalent radii plus 0.1 Å, and hollows of different stacking aren't told apart. Wavenumbers are with the slab held still, so by the reduced mass the stretch of a bond to one of its atoms is too low, by up to about half where that atom is much the lighter. The layer is held still too, so the stretch of a heavy atom's bond to one of its light atoms can be several times too low. The layer's copies are spectators, and whatever the equation names is added to them. Every structure has that same count, which stay whole on the slab but are arranged anew, and its energy is taken against the layer alone, as its own search arranged it, which needn't be the lowest way. What is added can squeeze the spectators into the rest of a small cell, which can cost more than on a wide face at this coverage. Only a metal atom that is added, bare or in a complex, may bond to spectators, and not if one of its ligands is their like. Any other bond to one counts as another species, and so as another step. Whether such a layer would form, or last at a process's temperature, isn't tested here. Each reactant and product is at its lowest found, in a cell of its own with the whole layer. But Ru(cymene)(tmm)* was sought by landing the free molecule, so a lower form may lie behind a barrier. A path may pass through such a form, and the values still count from the given one.", "the_layer_alone_in_rev-vdW-DF2": {"copies_by_their_bonds": {"C to 1 Ru (×3)": 3}}, "search": "The learned potential PET-MAD began 18 scans and 40 guesses with the bonds half made, tried tops in 80 further arrangements of the spectators, and refined the lowest. DFT tried 3 of its lowest paths, and a lower one may exist. Moves between sites, of the spectators too, are taken to be faster than the step.", "known_errors": ["Against 15 barriers of small molecules on Ru, Rh, Ir and NiAl, derived from measurements (three are those of functionals that match molecular beams, one of them RPBE), the mean absolute error was 0.41 eV (46% of the mean size) in rev-vdW-DF2, 0.50 (55%) in r²SCAN+rVV10, 0.35 (39%) in optB88-vdW and 0.16 (18%) in RPBE. On average rev-vdW-DF2 put the 7 from the gas 0.56 eV (77%) too low, the 5 splittings on the surface 0.29 eV (31%) too low and the 3 recombinations 0.28 eV (22%) too high. In rev-vdW-DF2, 29 differences between them of over 0.2 eV (0.87 on average) were 58% off, and 86% had the right sign. So rev-vdW-DF2 missed our pass mark (0.2 eV and 25%, with differences under 50% off and 85% right in sign). RPBE met it. Trends between faces are barely tested. No measured case had a halogen, a precursor or a large ligand, or was on Mo or a silicide.", "In all 26 whole reactions that were checked against tabulated enthalpies (of metal halides, carbonyls and RuO₄), all four methods put the way from the gaseous precursor to the film too far uphill, by a mean 1.6 to 1.9 eV a molecule (47% to 57% of the mean size). Their spread doesn't show this error, and how it's shared among the steps is unknown.", "That check is of clean faces. Among spectators only two values were checked, water's binding among O on Ru and CO's barrier to burning among O on Rh (with 0.44 of a layer, against the measured 0.5), and the mean absolute error was 0.18 eV (20% of the mean size) in rev-vdW-DF2, 0.33 (37%) in r²SCAN+rVV10, 0.18 (21%) in optB88-vdW and 0.27 (30%) in RPBE. These are too few for a pass.", "A lower arrangement may exist. A fragment that is no step's reactant has seldom had such a start.", "Of 161 random states and tops on covered faces, a search twice as long from another seed found one lower by over 0.1 eV for 29 (18%), by 1.12 eV at most, and only a higher one for 25. It found one for 1 of the 2 that had none.", "In 14 random cases with no spin in the narrower cells, VASP's r²SCAN+rVV10 gave the saddles' heights over their two ends within 0.008 eV of this program's on average (1.0% of their mean size), and 0.04 eV at worst."], "outcome": "The top is a saddle that was converged on DFT's forces, with a negative curvature along its mode. DFT relaxations from its two sides gave the structures before and after it. Those could stop at 0.05 eV/Å, so either may be a shelf and no true minimum.", "top_above_the_reactants_eV": {"covered": {"rev-vdW-DF2": 0.99, "r²SCAN+rVV10": 0.71, "optB88-vdW": 1.42, "RPBE": 3.11, "range": "2.40 eV, 154% of their mean size (0.71 eV without RPBE)"}, "clean": {"rev-vdW-DF2": 0.2, "r²SCAN+rVV10": 0.18, "optB88-vdW": 0.29, "RPBE": 0.38}}, "top_above_the_free_molecule_eV": {"covered": {"rev-vdW-DF2": 0.0, "r²SCAN+rVV10": -0.48, "optB88-vdW": 0.13, "RPBE": 3.75, "range": "4.23 eV, 388% of their mean size (0.61 eV without RPBE)", "signs": "differ"}, "clean": {"rev-vdW-DF2": -1.6, "r²SCAN+rVV10": -2.1, "optB88-vdW": -1.45, "RPBE": 1.41}}, "rise_of_the_top_from_the_clean_face_eV": {"rev-vdW-DF2": 1.6, "r²SCAN+rVV10": 1.63, "optB88-vdW": 1.58, "RPBE": 2.34, "range": "0.76 eV, 43% of their mean size (0.05 eV without RPBE)", "signs": "agree"}, "rates": {"about": "By transition-state theory, at kT/h over the highest in free energy of the top and the two sides, with no tunnelling, diffusion or count of equivalent paths. Where two fragments meet, a constant is per site, and is to be multiplied by both coverages. The adsorbate's atoms vibrate harmonically on a rigid slab, with imaginary modes and those under 50 cm⁻¹ raised to that, which understates the entropy of what is loosely bound. They leave out the layer's own vibrations and the entropy of its arrangements. The products apart have no energy here, so no rise to them is counted.", "°C": [200, 300, 400], "forward": {"rev-vdW-DF2_zero_point_change_to_the_top_eV": -0.25, "rev-vdW-DF2_prefactor_over_the_top_at_300_°C_per_s": "3.7e+11", "log10_rate_constant_per_s": {"rev-vdW-DF2": [3.6, 5.0, 6.1], "r²SCAN+rVV10": [6.6, 7.5, 8.2], "optB88-vdW": [-1.0, 1.2, 2.9], "RPBE": [-19.0, -13.6, -9.8], "range": [25.6, 21.1, 18.0], "range_without_RPBE": [7.6, 6.3, 5.3]}}, "from_the_gas": {"about": "Of an ideal gas that is trapped at every collision, and then either leaves or takes this step, on 15 sites a nm². It assumes a free way to where the path begins, which may be a ready hole in the layer, so the real chance may be orders of magnitude lower.", "collisions_per_site_and_s_at_10_Pa": [4700.0, 4300.0, 4000.0], "log10_chance_per_collision_if_the_way_in_is_free": {"rev-vdW-DF2": [-4.5, -4.7, -4.8], "r²SCAN+rVV10": [-0.1, -0.6, -1.2], "optB88-vdW": [-5.9, -5.9, -5.8], "RPBE": [-44.5, -37.7, -32.9], "range": [44.4, 37.1, 31.7], "range_without_RPBE": [5.8, 5.3, 4.6]}}}, "in_rev-vdW-DF2": {"apart": {"Ru(cymene)(tmm)*": "no bond to the slab"}, "along_the_path": {"before": {"eV_against_the_top_on_the_structures_mesh": -0.31, "parting_C22–H23_Å": 1.14, "bonded": "C to 1 Ru (×4)"}, "top": {"eV_against_the_top_on_the_structures_mesh": 0.0, "parting_C22–H23_Å": 1.48, "bonded": "C to 1 Ru (×4); H to 1 Ru"}, "after": {"eV_against_the_top_on_the_structures_mesh": -0.53, "parting_C22–H23_Å": 2.32, "bonded": "C to 1 Ru (×6); H to 3 Ru"}}, "at_the_top": {"bonds_to_the_slab_Å": {"C19–Ru(s)": [2.26], "C22–Ru(s)": [2.45], "H23–Ru(s)": [1.73], "C32–Ru(s)": [2.23], "C34–Ru(s)": [2.32]}, "own_bonds_Å": {"Ru1–C2": 2.16, "Ru1–C5": 2.03, "C2–C5": 1.44, "Ru1–C6": 2.15, "C5–C6": 1.44, "Ru1–C9": 2.21, "C5–C9": 1.43, "Ru1–C16": 2.23, "C12–C16": 1.51, "Ru1–C17": 2.17, "C16–C17": 1.45, "Ru1–C19": 2.34, "C17–C19": 1.47, "Ru1–C21": 2.33, "C19–C21": 1.47, "C21–C22": 1.47, "C22–C24": 1.52, "C22–C28": 1.52, "Ru1–C32": 2.39, "C21–C32": 1.46, "Ru1–C34": 2.38, "C16–C34": 1.47, "C32–C34": 1.46}, "bader_charge_e": -0.4, "bader_charges_e": {"Ru1": 0.65, "C2": -0.14, "C5": -0.07, "C6": -0.13, "C9": -0.15, "C12": 0.04, "C16": -0.14, "C17": -0.13, "C19": -0.18, "C21": -0.1, "C22": -0.04, "C24": 0.03, "C28": 0.02, "C32": -0.17, "C34": -0.15}, "work_function_eV": {"the_layer_alone": 4.32, "with_it": 3.87}, "wavenumbers_cm-1": "805i 41 46 64 87 91 105 113 143 162 169 181 205 216 235 244 255 289 299 318 338 354 362 370 382 393 407 432 439 450 459 471 537 573 606 654 719 725 743 753 760 762 786 826 828 857 872 886 904 927 936 938 947 971 977 1006 1010 1013 1032 1043 1055 1101 1142 1154 1229 1245 1268 1291 1327 1330 1336 1347 1348 1352 1388 1401 1402 1412 1416 1419 1428 1439 1441 1447 1452 1653 2787 2855 2946 2948 2977 3007 3014 3018 3021 3025 3028 3032 3076 3084 3090 3099 3101 3104 3112", "to_the_nearest_spectators_Å": ["H18–H(l) 1.88", "H35–H(l) 1.89", "H31–H(l) 2.02"], "structure_Å": "Ru1 0.00 0.00 4.09; C2 -0.09 1.41 5.72; H3 -1.04 1.94 5.80; H4 0.81 2.02 5.85; C5 -0.04 0.02 6.12; C6 -1.21 -0.73 5.71; H7 -1.20 -1.82 5.84; H8 -2.19 -0.26 5.79; C9 1.21 -0.62 5.84; H10 1.29 -1.70 5.98; H11 2.13 -0.06 5.99; C12 -2.04 2.08 3.01; H13 -2.64 2.59 2.23; H14 -2.73 1.64 3.73; H15 -1.45 2.84 3.54; C16 -1.09 1.04 2.44; C17 -1.36 -0.38 2.45; H18 -2.36 -0.75 2.67; C19 -0.31 -1.39 2.23; H20 -0.56 -2.39 2.58; C21 1.10 -0.98 2.29; C22 2.19 -1.94 2.49; H23 2.94 -2.52 1.35; C24 3.41 -1.42 3.22; H25 4.19 -2.20 3.27; H26 3.14 -1.12 4.25; H27 3.86 -0.56 2.71; C28 1.74 -3.28 3.04; H29 1.25 -3.15 4.02; H30 2.59 -3.97 3.15; H31 1.02 -3.78 2.35; C32 1.38 0.45 2.20; H33 2.38 0.81 2.47; C34 0.30 1.43 2.21; H35 0.57 2.45 2.47; Ru(s) -0.46 -1.58 -0.02; Ru(s) 2.26 -1.60 0.06; Ru(s) 0.95 0.85 0.05; H(l) -3.94 0.26 2.59; H(l) 0.46 4.34 2.51; H(l) -0.10 -5.45 2.60"}}, "notes": ["Ru(cymene)(tmm)* is bound differently on the clean face (C to 1 Ru (×3); H to 1 Ru), so the two faces' values are of unlike states.", "In RPBE the reactant lies above the free molecule at this structure, so barriers and rates from that state mean little there."], "doubts": ["The barrier to getting through the layer from the gas has no estimate here, and may be what limits this step."], "run_times": ["a search for a fragment's layers with the learned potential PET-MAD (180 atoms): 4,801 s on 16 vCPUs (Intel Xeon).", "anneals by molecular dynamics, and relaxations with a learned potential, and not DFT (130 atoms): 103 s on one shared H100.", "relaxations with a learned potential, and not DFT (130 atoms): 1 s on one shared H100.", "rev-vdW-DF2 relaxation of a slab in our DFT code, 4 runs (130 atoms): 121 to 221 s each on 16 vCPUs (AMD EPYC).", "rev-vdW-DF2 single point on a slab in our DFT code, with a search for lower electronic states, 3 runs (130 to 165 atoms): 81 to 1,605 s each on 16 vCPUs (AMD EPYC, Intel Xeon).", "a search for a fragment's poses with the learned potential PET-MAD (135 atoms): 1,266 s on 16 vCPUs (AMD EPYC).", "a search for a step's saddles with the learned potential PET-MAD, 2 runs (135 to 165 atoms): 1,115 to 3,957 s each on 16 vCPUs (AMD EPYC, Intel Xeon).", "a search for a fragment's poses among spectators with the learned potential PET-MAD (165 atoms): 619 s on 16 vCPUs (AMD EPYC).", "rev-vdW-DF2 search for a saddle and its ends in our DFT code, with the learned potential PET-MAD choosing the steps (165 atoms): 4,037 s on 16 vCPUs (AMD EPYC).", "r²SCAN+rVV10 single point on a slab in our DFT code, with a search for lower electronic states, 2 runs (130 to 165 atoms): 498 to 1,021 s each on 16 vCPUs (AMD EPYC, Intel Xeon).", "optB88-vdW single point on a slab in our DFT code, with a search for lower electronic states, 2 runs (130 to 165 atoms): 166 to 357 s each on 16 vCPUs (AMD EPYC, Intel Xeon).", "RPBE single point on a slab in our DFT code, with a search for lower electronic states, 2 runs (130 to 165 atoms): 116 to 141 s each on 16 vCPUs (AMD EPYC, Intel Xeon).", "rev-vdW-DF2 force constants of an adsorbate by finite differences in our DFT code, 6 runs (165 atoms): 1,436 to 4,103 s each on 16 vCPUs (AMD EPYC, Intel Xeon)."]}